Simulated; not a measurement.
{"formula": "Ta3AsS3", "space_group": "P6_3/m", "property": "optical response and colour of a metal", "method": {"name": "r²SCAN", "program": "dft", "known_error": "In our tests on 21 metals, its reflectance near 633 nm missed the measured one by 4 percentage points in the median, but by 19 to 28 in copper, TiN and AuAl₂, and in an earlier test by 38 in VN."}, "notes": ["The spectrum is that of independent particles, without local fields or spin–orbit coupling. The free electrons' damping isn't calculated, but taken as 0.1 eV. The transitions between bands are smeared by 0.1 eV, and their lifetimes, which would smooth peaks and dips, are left out.", "A reflectance is a flat surface's at normal incidence, and the colour is that of its mirror reflection in daylight. They and ε are means over polarisations. The film is free-standing and has that mean ε, and the sunlight is AM1.5G. The sphere is far smaller than the wavelength, and a value for a range is a mean over photon energy.", "The lowest plasmon is taken as the first energy at which ε₁ rises through zero with an ε₂ under 2, or under 5 if that zero is sharp. The strongest peak of energy loss can lie far higher. Over 8 eV ε₁ often grazes zero, so the plasmon can be many eV wide, and another zero could have counted. Its energy hasn't been tested against measurement."], "structure": {"cell": {"a": 9.602, "c": 3.494}, "sites": [["Ta", "6h", 0.4837, 0.1128, 0.25], ["As", "2c", "1/3", "2/3", 0.25], ["S", "6h", 0.3463, 0.2903, 0.25]], "relaxed_in": "r²SCAN", "starting_structure": "a guess, made by putting other elements into a structure that a learned potential had relaxed, and scaling its cell"}, "values": {"unscreened_plasma_energy_of_free_electrons_eV": 2.24, "least_unscreened_plasma_energy_over_polarisations_eV": 1.36, "polarisation_of_plasmon_and_onset": "along c", "lowest_plasmon_eV": 21.14, "interband_onset_eV": null, "reflectance_percent": {"450 nm": 41, "550 nm": 41, "633 nm": 39, "650 nm": 39}, "permittivity_at_633_nm": {"ε1": 8.3, "ε2": 11}, "interband_ε2": {"0.5 eV": 28, "0.75 eV": 22, "1 eV": 13, "1.25 eV": 10, "1.5 eV": 11, "2 eV": 11, "3 eV": 9.2, "5 eV": 8.7}, "colour_CIELAB": {"L*": 70, "a*": -2, "b*": 1, "C*": 2}, "sunlight_absorbed_by_an_opaque_piece_percent": 59, "daylight_through_a_10_nm_film_percent": 34, "width_of_hyperbolic_range_eV": 0.0, "absorption_of_a_small_sphere_in_water_um2_per_um3": {"400 to 700 nm": 14, "700 to 1350 nm": 6.8}, "mean_interband_ε2_from_800_to_2500_nm": 16}, "ground_state": {"method": "r²SCAN", "program": "dft", "energy_above_hull_meV_per_atom": 58, "magnetic_order": "none"}, "notes_on_the_results": {"notes": ["The free electrons' plasma energy is 2.24 eV (1.4 across c and 3.4 along c). The plasmon is given for light polarised along c, where the crystal conducts best. That polarisation's ε₁ first rises through zero at 0.93 eV, but with an ε₂ of 13 that is too damped to count as a plasmon. The lowest zero that is sharp, or has little loss, is the plasmon at 21.14 eV.", "Up to 8 eV, the mean ε₂ of the transitions between bands has local peaks of 14 at 2.3 eV and 9.4 at 5.8 eV. For light polarised along c, the ε₂ of the transitions between bands is already over 1 at 0.3 eV, the lowest energy that is looked at, so no onset is given. A clear window, in which it stays under 1 just above the plasmon, is looked for only where the plasmon lies under 5 eV.", "At 633 nm, depending on the polarisation, it reflects 38% across c and 41% along c, a contrast of 3 points.", "Between 0.5 and 5 eV, a small sphere of it in water absorbs with its most prominent peak at 3.52 eV, where its cross-section for each volume is 28 μm² per μm³ and ε is 2.2 + 6.7i for the polarisation that absorbs most. By 5 eV that cross-section has risen further, to 34. The sphere's plasmon needs ε₁ near −3.5 and a small ε₂.", "From 5.93 eV to 8 eV, the highest that is looked at, ε₁ is negative for one polarisation and positive for another, and that is the widest of several such stretches. But to count as hyperbolic it has to be larger in size than ε₂ in both, and no such range is 0.05 eV wide. Within that stretch it comes nearest at 6.28 eV, where ε is 2.5 + 8.1i across c and −2.1 + 7.6i along c."]}, "run_times": {"this_property": ["r²SCAN single point with independent-particle optics (14 atoms, 325 k-points, 186 bands, k·p interpolation between the k-points): 92 s on 4 vCPUs (AMD EPYC)."]}}